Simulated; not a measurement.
{"formula": "MgSiN2", "space_group": "Pna2_1", "property": "point defect", "of": {"defect": "Mg vacancy"}, "method": {"name": "r²SCAN supercell at one k-point, searched from several starting structures in PBEsol, corrected for its size, and set against HSE06's band edges", "program": "VASP 6.6.1, with our DFT code for the band edges and the permittivity, and pydefect 0.10.1 for the correction", "known_error": "This sort of defect wasn't checked systematically, but donors' levels deeper than 0.1 eV were 0.4 eV from measured ones on average, and anion vacancies' 0.6 eV, and localised holes were up to 0.8 eV too deep; formation energies were 0.5 eV off for Schottky and Frenkel pairs, nearly all in halides, and a like calculation of neutral oxygen vacancies was 0.8 eV off."}, "notes": ["Charges from +4 to −2 were calculated, in a supercell of 64 atoms whose images lie 9.7 Å apart. There, at one mean-value k-point, away from Γ, VASP relaxed 52 defect structures with PBEsol, and then, with r²SCAN, the best at each charge that the defect held. A relaxation stops, often at its first step in the second functional, once it is predicted to gain under 4 meV more in the first or 8 meV in the second, and that gain is counted. One that runs out of steps may have up to 50 meV left. The size correction (after Kumagai and Oba) uses a static permittivity of 7.5 to 9.3 by axis.", "At a charge of 0 or above, the vacancy's holes can bond the anions around it in many ways. So further starting structures brought those anions together, or moved one towards the empty site. The most promising new structures, if any, were also relaxed in r²SCAN, and count where it finds them clearly lower. A still lower one isn't ruled out.", "The remaining notes are on the crystal's structure and ground state.", "The gap in r²SCAN is typically 20 to 30% too narrow, by our tests."], "caution": "Some of these results are doubtful; see the notes after them.", "values": {"host_band_gap_eV": 5.53, "stable_charges": [0, -1, -2], "further_charges_may_be_stable": true, "transition_levels": [{"charges": "0/-1", "above_valence_band_eV": null, "below_conduction_band_eV": null}, {"charges": "-1/-2", "above_valence_band_eV": 2.08, "below_conduction_band_eV": 3.45, "kind": "hole localised at the defect"}], "formation_energy_with_fermi_level_at_valence_band_top_eV": {"0": null, "-1": 6.01, "-2": 8.09}, "formation_energy_with_fermi_level_in_mid_gap_eV": 2.56, "growth_for_these_energies": {"favours_the_defect": "most", "chemical_potentials_from_elements_at_0_K_eV": {"Mg": -1.8}, "in_equilibrium_with": ["N₂ gas at 1000 K and 1 bar", "solid Si₃N₄ from the Materials Project"]}, "opposite_growth": {"chemical_potentials_from_elements_at_0_K_eV": {"Mg": 0.0}, "in_equilibrium_with": ["elemental Mg"], "adds_to_formation_energy_eV": 1.8}, "unpaired_electrons": {"-1": 1, "-2": 0}, "capture_of_a_carrier": {"charge_before": -1, "captures": "electron", "zero_phonon_line_eV": 3.45, "relaxation_energy_eV": 0.78, "mean_phonon_energy_meV": 86, "huang_rhys_factor": 9.0, "classical_barrier_to_nonradiative_capture_eV": 2.29, "emission_peak_if_radiative_eV": 2.67, "emission_width_at_300_K_eV": 0.63}}, "structure": {"cell": {"a": 5.272, "b": 6.453, "c": 4.985}, "sites": [["Mg", "4a", 0.0846, 0.1228, 0], ["Si", "4a", 0.0701, 0.6254, 0.0124], ["N", "4a", 0.0484, 0.5953, 0.3594], ["N", "4a", 0.1094, 0.1557, 0.4229]], "relaxed_in": "r²SCAN", "starting_structure": "a calculated one from the Materials Project"}, "ground_state": {"method": "r²SCAN", "program": "our DFT code", "energy_above_hull_meV_per_atom": 0, "magnetic_order": "none"}, "notes_on_the_results": {"notes": ["Aligned by the mean electrostatic potential, HSE06's valence-band top lies 0.67 eV below r²SCAN's, and its conduction-band bottom 0.09 eV above r²SCAN's, whose gap is 4.77 eV with the supercell's settings. Unless it is said below, a deep level stays put while those edges move, so its depth changes by that edge's shift.", "The level (0/−1) isn't given: a further hole may well be held like the one before it, but this method can't show how deeply. At the level (−1/−2) the hole is localised on a single N (one with 1 Mg and 2 Si neighbours). Its energy is taken from the orbital that it empties, in the distorted cell with that orbital filled, since r²SCAN would spread it out, and moves with the valence-band top from r²SCAN to HSE06. It isn't known whether the defect can turn positive.", "At a charge of −2, its 4 nearest N (at first 2.07 to 2.12 Å away) move about 0.15 Å outwards. At a charge of −1 the defect has the localised hole. 70% of its orbital is on one N, with 10% on another N nearby. The first N's 2 bonds to Si, of 1.69 Å, lengthen by 0.07 Å, and its bond to Mg, of 2.00 Å, lengthens by 0.06 Å.", "At a charge of −1 the defect can capture an electron from the conduction-band bottom, which frees 3.45 eV. The atoms then move, by 1.1 amu^½ Å in mass-weighted distance, and give 0.78 eV to phonons, so the emission peaks at 2.67 eV. Of that relaxation, 0.25 eV is the correction for the cell's size, mostly for the ions' polarisation beyond it. The motion and its forces are only those within the cell. By the forces that set off that motion, the phonons' mean energy is 86 meV, and so the Huang–Rhys factor is 9.0. That makes the band 0.61 eV wide at half its height in the cold, and 0.63 eV at 300 K. The two states' parabolas cross 2.3 eV up, which is the classical barrier to capture without light. Any error in HSE06's gap passes into these energies. Stiff modes rule the phonons' mean energy, so the Huang–Rhys factor is a lower bound. In our tests in GaN, this method's emission peaks were 0.15 to 0.9 eV too low.", "These further numbers aren't settled. States at a charge of +1 and 0 aren't counted, since this method can't put a further, loosely held hole on the same footing as the trapped first one. If they are counted, then by r²SCAN's own states, at +4, +3, +2, +1, 0, −1 and −2, without the trapped one, (+1/0) lies 0.81 eV above the valence-band top, and (0/−1) lies 1.40 eV above the valence-band top.", "With the Fermi level at the valence-band top, Si on Mg's site and a distant vacancy of Si together cost 2.9 eV less, so there this vacancy may turn into such a pair.", "These numbers aren't settled, and are only for information. With the Fermi level at the valence-band top, the formation energy came out at 5.76 eV or less at a charge of 0. A bound isn't a run's energy, but that of the next charge with a weakly bound carrier added.", "N₂ is taken as no richer than at 1000 K and 1 bar, and all else is at 0 K. With the Fermi level less than 1.49 eV below the conduction-band bottom its energy is below zero, so it would form until it had pushed the Fermi level back.", "HSE06 often makes so wide a gap too narrow, by a few tenths of an eV or, in the widest, by over 2 eV, so levels may lie further from one edge or both than is given, and one just inside the true gap may be missed. The edges' error also passes into the formation energies of charged states, and of those with a shallow or localised carrier.", "The remaining notes are on the crystal's structure and ground state.", "Learned potentials relaxed some other structures of this formula and put them higher, and DFT didn't calculate them, so one may still be lower."]}, "run_times": {"this_property": ["Our DFT code, r²SCAN single point (16 atoms, 72 k-points): 10 s on 4 vCPUs (AMD EPYC).", "Our DFT code, HSE06 single point with band energies (16 atoms, 36 k-points, bands at 1 k-point): 24 s on 16 vCPUs (AMD EPYC).", "Our DFT code, r²SCAN single point with band energies (16 atoms, 108 k-points, bands at 4 k-points): 11 s on 4 vCPUs (AMD EPYC).", "Our DFT code, r²SCAN DFPT Γ-point phonons, permittivity and Born charges with their ground state (16 atoms, 72 k-points, further k-points of its own for the field's response): 35 s on 16 vCPUs (Intel Xeon).", "pydefect, finite-size charge corrections, 56 runs: 2 to 3 s each on 4 vCPUs, summing to 2.0 min.", "Its runs, timed or not, include those on the perfect crystal, and any on an element, but not those behind its hull of competing phases."]}}